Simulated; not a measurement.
{"formula": "Rh2Ga9", "space_group": "Pc", "property": "optical response and colour of a metal", "method": {"name": "r²SCAN", "program": "dft", "known_error": "In our tests on 21 metals, its reflectance near 633 nm missed the measured one by 4 percentage points in the median, but by 19 to 28 in copper, TiN and AuAl₂, and in an earlier test by 38 in VN."}, "notes": ["The spectrum is that of independent particles, without local fields or spin–orbit coupling. The free electrons' damping isn't calculated, but taken as 0.1 eV. The transitions between bands are smeared by 0.1 eV, and their lifetimes, which would smooth peaks and dips, are left out.", "A reflectance is a flat surface's at normal incidence, and the colour is that of its mirror reflection in daylight. They and ε are means over polarisations. The film is free-standing and has that mean ε, and the sunlight is AM1.5G. The sphere is far smaller than the wavelength, and a value for a range is a mean over photon energy.", "The lowest plasmon is taken as the first energy at which ε₁ rises through zero with an ε₂ under 2, or under 5 if that zero is sharp. The strongest peak of energy loss can lie far higher. Over 8 eV ε₁ often grazes zero, so the plasmon can be many eV wide, and another zero could have counted. Its energy hasn't been tested against measurement."], "structure": {"cell": {"a": 6.428, "b": 6.39, "c": 8.739, "beta": 93.5}, "sites": [["Rh", "2a", 0, 0.114, 0], ["Rh", "2a", 0.4837, 0.3795, 0.3381], ["Ga", "2a", 0.1477, 0.4384, 0.1545], ["Ga", "2a", 0.1454, 0.2499, 0.4391], ["Ga", "2a", 0.3431, 0.2515, 0.8887], ["Ga", "2a", 0.3626, 0.0611, 0.1712], ["Ga", "2a", 0.5502, 0.3772, 0.6236], ["Ga", "2a", 0.6323, 0.03, 0.4658], ["Ga", "2a", 0.8046, 0.2221, 0.2296], ["Ga", "2a", 0.8216, 0.4321, 0.8977], ["Ga", "2a", 0.9774, 0.1664, 0.7049]], "relaxed_in": "r²SCAN", "starting_structure": "a measured one from the Crystallography Open Database"}, "values": {"unscreened_plasma_energy_of_free_electrons_eV": 2.98, "least_unscreened_plasma_energy_over_polarisations_eV": 2.47, "polarisation_of_plasmon_and_onset": "in the direction in which the crystal conducts best", "lowest_plasmon_eV": 14.96, "interband_onset_eV": null, "reflectance_percent": {"450 nm": 63, "550 nm": 62, "633 nm": 61, "650 nm": 61}, "permittivity_at_633_nm": {"ε1": 4.7, "ε2": 36}, "interband_ε2": {"0.5 eV": 59, "0.75 eV": 44, "1 eV": 39, "1.25 eV": 40, "1.5 eV": 40, "2 eV": 36, "3 eV": 23, "5 eV": 9.6}, "colour_CIELAB": {"L*": 83, "a*": 0, "b*": -1, "C*": 1}, "sunlight_absorbed_by_an_opaque_piece_percent": 38, "daylight_through_a_10_nm_film_percent": 12, "width_of_hyperbolic_range_eV": 0.0, "absorption_of_a_small_sphere_in_water_um2_per_um3": {"400 to 700 nm": 8.8, "700 to 1350 nm": 3.1}, "mean_interband_ε2_from_800_to_2500_nm": 43}, "ground_state": {"method": "r²SCAN", "program": "dft", "energy_above_hull_meV_per_atom": 5, "magnetic_order": "none"}, "notes_on_the_results": {"notes": ["The free electrons' plasma energy is 2.98 eV (3.4 at 17° from a, 3.1 at 13° from c and 2.5 along b). The plasmon is given for light polarised in the direction in which the crystal conducts best. That polarisation's ε₁ first rises through zero at 0.72 eV, but with an ε₂ of 44 that is too damped to count as a plasmon. The lowest zero that is sharp, or has little loss, is the plasmon at 14.96 eV.", "For light polarised in the direction in which the crystal conducts best, the ε₂ of the transitions between bands is already over 1 at 0.3 eV, the lowest energy that is looked at, so no onset is given. A clear window, in which it stays under 1 just above the plasmon, is looked for only where the plasmon lies under 5 eV.", "At 633 nm, depending on the polarisation, the reflectance runs from 59 to 63%, a contrast of 4 points.", "The absorption of a small sphere of it in water has no strong, clear peak between 0.5 and 5 eV, but rises to 50 μm² per μm³ by 5 eV. The sphere's plasmon needs ε₁ near −3.5 and a small ε₂.", "From 2.07 eV to 2.36 eV, ε₁ is negative for one polarisation and positive for another, and that is the widest of several such stretches. But to count as hyperbolic it has to be larger in size than ε₂ in both, and no such range is 0.05 eV wide. Within that stretch it comes nearest at 2.26 eV, where ε is −2.6 + 34i at 29° from c and 3.1 + 36i along b."]}, "run_times": {"this_property": ["r²SCAN single point with independent-particle optics (22 atoms, 168 k-points, 127 empty bands): 2.2 h on 16 vCPUs (AMD EPYC)."]}}